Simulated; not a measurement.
{"formula": "Gd(NO3)(OH)2", "space_group": "P2_1", "property": "spontaneous polarisation and its reversal", "method": {"name": "r²SCAN+rVV10, with a search for a non-polar structure from which the Berry phase could be followed, at 0 K", "program": "The DFT code, with our own scripts for that search", "known_error": "The error of these figures isn't known, since our tests against measurement counted no such run."}, "notes": ["The remaining notes are on the crystal's structure and ground state.", "The gap in r²SCAN+rVV10 is typically 20 to 30% too narrow, by our tests.", "r²SCAN+rVV10 can choose the wrong magnetic order, or give one to a crystal that really has none."], "caution": "Some of these results are doubtful; see the notes after them.", "values": {"spontaneous_polarisation_μC_per_cm2": null, "switching_barrier_upper_bound_meV_per_atom": null, "polar_well_depth_upper_bound_meV_per_atom": null, "ideal_switching_field_upper_bound_MV_per_cm": null}, "structure": {"cell": {"a": 6.245, "b": 3.71, "c": 7.663, "beta": 97}, "sites": [["Gd", "2a", 0.2362, 0, 0.4059], ["N", "2a", 0.28, 0.3772, 0.0686], ["H", "2a", 0.0999, 0.9968, 0.7613], ["H", "2a", 0.3337, 0.4795, 0.6909], ["O", "2a", 0.0229, 0.0049, 0.6437], ["O", "2a", 0.1546, 0.115, 0.0773], ["O", "2a", 0.3138, 0.5116, 0.9296], ["O", "2a", 0.3742, 0.4974, 0.2146], ["O", "2a", 0.3766, 0.4942, 0.574]], "relaxed_in": "r²SCAN+rVV10", "starting_structure": "a measured one from the Crystallography Open Database"}, "ground_state": {"method": "r²SCAN+rVV10", "program": "dft", "energy_above_hull_meV_per_atom": 0, "magnetic_order": "antiferromagnetic"}, "notes_on_the_results": {"notes": ["No polarisation or barrier is given. The reference is a non-polar structure halfway to the reversed crystal, but the electrons' state and its Berry phase couldn't be followed smoothly to it. Each atom is taken straight to a nearby place of its kind in the reversed copy, so routes on which a group turns far, and most on which layers slide, aren't tried.", "Relaxed with its symmetry held, the reference has space group P-1, and came out 5.2 meV per atom above the crystal.", "With its own axes and origin, it has a = 3.68 Å, b = 6.349 Å, c = 7.774 Å, alpha = 96.94°, beta = 93.16° and gamma = 91.66°, with Gd at 2i (0.2404, 0.2361, 0.4109), N at 2i (0.4407, 0.7279, 0.9243), H at 2i (0.2256, 0.6569, 0.3052), H at 2i (0.3093, 0.0969, 0.7549), O at 2i (0.2374, 0.6203, 0.4223), O at 2i (0.2613, 0.0199, 0.6399), O at 2i (0.286, 0.6304, 0.7844), O at 2i (0.295, 0.1478, 0.0926) and O at 2i (0.3384, 0.6985, 0.0661).", "The calculations for this reference didn't settle, so no depth is given for the polar well.", "The search went on to far references, which take a large shear, or a shift of over 1.2 Å for some atom or 0.56 Å as a root mean square, but any that DFT was given couldn't be relaxed, or changed too far as it relaxed."]}, "run_times": {"this_property": ["r²SCAN+rVV10 relaxation, 3 runs (36 atoms, spin-polarised): from 30 s (120 k-points, 2 steps) to 93 s (36 k-points, 19 steps) on 16 vCPUs (AMD EPYC), summing to 2.8 min.", "r²SCAN+rVV10 single point with band energies, 3 runs (36 atoms, 120 k-points, spin-polarised): from 35 s (bands at 15 k-points) to 56 s (bands at 112 k-points) on 16 vCPUs (AMD EPYC), summing to 2.2 min.", "r²SCAN+rVV10 single point with Berry-phase polarisation, 12 runs (36 atoms, 4×4×4 k-mesh, spin-polarised): 2.3 to 4.2 min each on 16 vCPUs (AMD EPYC), summing to 41 min.", "r²SCAN+rVV10 relaxation, unconverged (36 atoms, 36 k-points, spin-polarised, 30 steps): 2.8 min on 16 vCPUs (AMD EPYC).", "r²SCAN+rVV10 single point (36 atoms, 108 k-points, spin-polarised): 36 s on 16 vCPUs (AMD EPYC).", "Together these used 13 vCPU-hours."]}}